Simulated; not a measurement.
{"formula": "Ag6AuSn", "space_group": "Pmm2", "property": "relaxed structure and formation energy", "method": {"name": "r²SCAN", "program": "dft", "known_error": "On alloys and other crystals with few anions or none in our tests, it missed measured formation enthalpies by 0.05 eV per atom and volumes by 1.5% on average. Its competing phases and elements may have used any of our builds. Put on one zero, their energies agreed within 0.13 meV per atom in nine of ten, but about one magnetic run in fifty ended in another state."}, "notes": ["A learned potential took the relaxation's first steps, and DFT finished it. No distortion of lower symmetry was looked for, except any that an order of spins or orbitals brings, so the crystal may be unstable against one.", "The values with spin–orbit coupling rest on a further run, with no atom moved. All the others leave it out.", "The hull is built from a list of measured and predicted phases of these elements, in the same method. Most of those were relaxed by a learned potential and then loosely by DFT, which in a few left the potential's cell as it was.", "In our tests the cohesive energies of 22 transition metals missed by 0.4 eV per atom on average, and a compound carries its elements' errors in proportion.", "The states at the Fermi level are averaged over about 0.1 eV.", "A label such as Ag1 counts that element's sites, in the structure's order.", "The formation energy is relative to fcc Ag, fcc Au and grey Sn.", "Our list of phases has no other structure of this formula, so none was compared.", "r²SCAN puts grey tin, the reference for Sn, about 0.1 eV per atom too far below white tin, the metal (against the real difference in Mehl et al., arXiv:2010.07168). So a metal's formation energy can be about 0.1 eV too high for each Sn atom, as our fit to measured intermetallics also finds, with a wide scatter. That changes its energy above the hull only where elemental Sn is a competing phase."], "structure": {"cell": {"a": 4.822, "b": 5.873, "c": 5.091}, "sites": [["Ag", "1a", 0, 0, 0], ["Ag", "1d", 0.5, 0.5, 0.3345], ["Ag", "2g", 0, 0.2542, 0.5038], ["Ag", "2h", 0.5, 0.254, 0.8364], ["Au", "1b", 0, 0.5, -0.0012], ["Sn", "1c", 0.5, 0, 0.3397]], "relaxed_in": "r²SCAN", "before_relaxation": {"source": "a calculated one from the Open Quantum Materials Database", "space_group": "Pmm2", "cell": {"a": 4.85, "b": 5.932, "c": 5.111}, "sites": [["Ag", "1a", 0, 0, 0], ["Ag", "1d", 0.5, 0.5, 0.3317], ["Ag", "2g", 0, 0.2545, 0.5046], ["Ag", "2h", 0.5, 0.2544, 0.8338], ["Au", "1b", 0, 0.5, 0.0019], ["Sn", "1c", 0.5, 0, 0.3368]]}}, "values": {"formation_energy_eV_per_atom": -0.015, "energy_above_hull_meV_per_atom": 20, "cohesive_energy_eV_per_atom": 3.0, "band_gap_eV": 0.0, "states_at_fermi_level_per_eV_per_atom": 0.27, "unenhanced_sommerfeld_coefficient_mJ_per_K2_per_mol_of_atoms": 0.63, "density_g_per_cm3": 11.09, "volume_Å3_per_atom": 18.02, "magnetic_order": "none", "formation_energy_with_spin_orbit_eV_per_atom": -0.013, "band_gap_with_spin_orbit_eV": 0.0, "states_at_fermi_level_with_spin_orbit_per_eV_per_atom": 0.27, "dimensions_of_bonding": 3, "is_polar": true, "nearest_neighbours_Å": {"Ag–Ag": 2.89, "Ag–Au": 2.9, "Ag–Sn": 2.94}, "neighbours": {"Ag1": "8 Ag (2 at 2.93, 4 at 2.95 and 2 at 2.97 Å), 2 Au at 2.94 Å and 2 Sn at 2.97 Å [anticuboctahedron]", "Ag2": "8 Ag (2 at 2.92 and 6 at 2.94 Å), 2 Sn at 2.94 Å and 2 Au at 2.96 Å [anticuboctahedron]", "Ag3": "8 Ag at 2.89 to 2.99 Å, 2 Au at 2.90 and 2.95 Å and 2 Sn at 2.96 Å [anticuboctahedron]", "Ag4": "8 Ag at 2.89 to 2.98 Å, 2 Au at 2.93 Å and 2 Sn at 2.94 and 2.96 Å [anticuboctahedron]", "Au": "12 Ag at 2.90 to 2.96 Å [anticuboctahedron]", "Sn": "12 Ag (4 at 2.94, 6 at 2.96 and 2 at 2.97 Å) [anticuboctahedron]"}, "lowest_mixture_of_other_formulas": [{"formula": "Ag", "share_of_atoms": 0.417}, {"formula": "Ag8Au", "space_group": "I4/mmm", "share_of_atoms": 0.375, "formation_energy_eV_per_atom": -0.03, "structure_is_from": "Alexandria"}, {"formula": "Au2Sn3", "space_group": "Pnma", "share_of_atoms": 0.208, "formation_energy_eV_per_atom": -0.115, "structure_is_from": "our own calculations"}], "energy_above_that_mixture_meV_per_atom": 20}, "notes_on_the_results": {"notes": ["The relaxed crystal is itself among the listed phases, one from OQMD.", "No lower state came from starting with parallel spins."]}, "run_times": {"relaxation_and_ground_state": ["The learned potential PET-MAD, first guess at the structure, which DFT may not use (8 atoms): 22 s on 4 vCPUs (AMD EPYC).", "r²SCAN single point, 5 runs (8 atoms): from 15 s (240 k-points, light settings) to 35 s (588 k-points) on 4 vCPUs (AMD EPYC), summing to 2.0 min.", "r²SCAN relaxation, 2 runs (8 atoms): 6 s (256 k-points, 5 steps) and 16 s (588 k-points, 4 steps) on 16 vCPUs (AMD EPYC).", "r²SCAN single point with band energies (8 atoms, 300 k-points, bands at 270 k-points): 16 s on 16 vCPUs (AMD EPYC).", "r²SCAN single point with density of states (8 atoms, 128 k-points, 1,024-point k-mesh for the density of states): 30 s on 4 vCPUs (AMD EPYC).", "r²SCAN+SOC single point with density of states (8 atoms, 128 k-points, 1,024-point k-mesh for the density of states): 34 s on 16 vCPUs (AMD EPYC).", "Together these used 31 vCPU-minutes."]}}